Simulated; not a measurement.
{"formula": "MoO2F2", "space_group": "Pmc2_1", "property": "phonon spectrum", "method": {"name": "harmonic phonons by finite displacements in r²SCAN+rVV10", "program": "Our DFT code for the forces and phonopy 4.13 for the interpolation, with our own scripts for the force constants and sums", "known_error": "In our tests of r²SCAN, 11 of 136 crystals with a measured structure had an imaginary mode, and in 7 crystals whose lowest mode was at 20i to 73i cm⁻¹, VASP's lay within 9 cm⁻¹ of it."}, "notes": ["The force constants are from frozen waves at 8 distinct wavevectors, on a superlattice that is at least 7 Å across.", "The LO–TO splitting is from Born charges and ε∞ found by perturbation theory in our DFT code with r²SCAN.", "The zone's boundary is listed only where a wave doubles the cell.", "The dispersion's lines are in the reciprocal axes of the conventional cell, and run from Γ up to the wave that doubles the primitive cell. A point with * is interpolated, which is least sure for the lowest branches, and can make a real mode imaginary. At ζ = 0 the longitudinal modes have their shift for that direction. On a superlattice under 10 Å across, a low mode with * can be off by half or more, as one was in our test of HfVGe.", "A negative frequency is an imaginary one.", "Wavevectors q are in the reciprocal axes of the conventional cell.", "The remaining notes are on the crystal's structure and ground state.", "In a wide-gap oxide of Ti, V, Nb, Ta, Mo or W, the gap in r²SCAN+rVV10 is typically 0 to 15% below the measured edge of absorption, by our tests."], "caution": "Some of these results are doubtful; see the notes after them.", "values": {"has_imaginary_modes": true, "most_imaginary_frequency_cm-1": -50, "most_imaginary_at": "q = (1/2, 1/2, 0)", "highest_frequency_cm-1": 1050, "optical_frequencies_at_gamma_cm-1": [-20, 76, 90, 176, 183, 198, 200, 202, 206, 233, 247, 281, 284, 322, 328, 354, 374, 377, 378, 673, 674, 694, 705, 799, 863, 893, 1030], "frequencies_at_zone_boundary_cm-1": {"q = (1/2, 1/2, 0)": [-50, 7, 14, 16, 73, 95, 153, 164, 180, 180, 195, 207, 244, 247, 281, 283, 336, 364, 368, 375, 376, 407, 660, 665, 706, 721, 839, 955, 1026, 1048], "q = (0, 1/2, 0)": [-49, -21, -18, -17, 75, 86, 146, 166, 180, 181, 197, 205, 246, 250, 287, 287, 334, 363, 367, 376, 378, 407, 671, 675, 687, 694, 839, 955, 1030, 1050], "q = (0, 1/2, 1/2)": [-19, -19, 67, 67, 113, 113, 135, 135, 170, 170, 184, 184, 242, 242, 288, 288, 353, 353, 370, 370, 392, 392, 672, 672, 691, 691, 920, 920, 1040, 1040], "q = (0, 0, 1/2)": [-13, -13, 51, 51, 142, 142, 146, 146, 186, 186, 199, 199, 239, 239, 310, 310, 312, 312, 372, 372, 377, 377, 674, 674, 699, 699, 863, 863, 1016, 1016], "q = (1/2, 0, 0)": [-10, -10, 13, 37, 75, 98, 174, 183, 199, 201, 201, 208, 227, 245, 281, 284, 320, 329, 354, 370, 380, 383, 661, 671, 721, 764, 799, 863, 893, 1025], "q = (1/2, 1/2, 1/2)": [12, 12, 75, 75, 112, 112, 134, 134, 174, 174, 183, 183, 240, 240, 281, 281, 353, 353, 371, 371, 391, 391, 661, 661, 714, 714, 920, 920, 1037, 1037], "q = (1/2, 0, 1/2)": [33, 33, 49, 49, 138, 138, 149, 149, 184, 184, 201, 201, 233, 233, 305, 305, 312, 312, 365, 365, 381, 381, 659, 659, 740, 740, 860, 860, 992, 992]}, "dispersion_cm-1": {"(ζ, 0, 0)": {"ζ = 0": [-20, 0, 0, 0, 76, 90, 176, 183, 198, 200, 202, 206, 233, 247, 281, 284, 322, 328, 354, 374, 378, 382, 673, 674, 694, 761, 799, 863, 893, 1030], "ζ = 1/4*": [-12, -7, -6, 26, 76, 94, 175, 183, 199, 200, 202, 207, 230, 246, 281, 284, 321, 328, 354, 372, 379, 382, 665, 673, 709, 763, 799, 863, 893, 1027], "ζ = 1/2": [-10, -10, 13, 37, 75, 98, 174, 183, 199, 201, 201, 208, 227, 245, 281, 284, 320, 329, 354, 370, 380, 383, 661, 671, 721, 764, 799, 863, 893, 1025]}, "(0, ζ, 0)": {"ζ = 0": [-20, 0, 0, 0, 76, 90, 177, 183, 198, 200, 203, 206, 237, 247, 281, 284, 328, 337, 354, 377, 378, 384, 674, 678, 694, 705, 799, 893, 1002, 1030], "ζ = 1/4*": [-20, 11, 32, 75, 118, 127, 138, 143, 165, 173, 198, 206, 244, 259, 276, 301, 313, 347, 369, 374, 377, 397, 671, 676, 690, 700, 828, 921, 1022, 1037], "ζ = 1/2": [-49, -21, -18, -17, 75, 86, 146, 166, 180, 181, 197, 205, 246, 250, 287, 287, 334, 363, 367, 376, 378, 407, 671, 675, 687, 694, 839, 955, 1030, 1050]}, "(0, 0, ζ)": {"ζ = 0": [-20, 0, 0, 0, 77, 90, 176, 184, 198, 200, 202, 206, 233, 249, 281, 301, 322, 328, 369, 374, 377, 378, 673, 677, 694, 705, 863, 863, 995, 1030], "ζ = 1/6*": [-21, -2, 19, 47, 78, 98, 174, 184, 195, 198, 200, 200, 234, 247, 287, 302, 320, 326, 369, 374, 377, 378, 673, 677, 694, 704, 863, 863, 998, 1028], "ζ = 1/4*": [-20, -4, 28, 59, 87, 108, 172, 184, 185, 194, 199, 200, 235, 246, 293, 303, 318, 324, 370, 374, 377, 378, 673, 676, 695, 703, 863, 863, 1002, 1026], "ζ = 1/2": [-13, -13, 51, 51, 142, 142, 146, 146, 186, 186, 199, 199, 239, 239, 310, 310, 312, 312, 372, 372, 377, 377, 674, 674, 699, 699, 863, 863, 1016, 1016]}}, "density_of_states": {"bin_width_cm-1": 100, "percent_of_modes": [13, 23, 14, 20, 1, 0, 8, 5, 4, 4, 6], "percent_imaginary": 2.7}, "mean_frequency_cm-1": null, "zero_point_energy_meV_per_atom": null, "vibrational_entropy_J_per_K_mol_atoms": null, "isochoric_heat_capacity_J_per_K_mol_atoms": null}, "structure": {"cell": {"a": 6.38, "b": 3.944, "c": 7.793}, "sites": [["Mo", "2a", 0, 0.0614, 0], ["O", "2a", 0, 0.0063, 0.219], ["O", "2a", 0, 0.4935, 0.9765], ["F", "4c", 0.278, 0.0289, 0.4558]], "relaxed_in": "r²SCAN+rVV10", "starting_structure": "a calculated one from the Alexandria database"}, "ground_state": {"method": "r²SCAN+rVV10", "program": "our DFT code", "energy_above_hull_meV_per_atom": 61, "magnetic_order": "none"}, "notes_on_the_results": {"notes": ["There are imaginary modes at 6 of the 8 wavevectors that were calculated. The lowest calculated mode is 50i cm⁻¹ at q = (1/2, 1/2, 0). It has 93% of its kinetic energy on O. O moves furthest. So the crystal would distort at 0 K, unless zero-point motion prevents it. Heat can make such a structure stable, which harmonic phonons can't show.", "The optical frequencies at Γ are without the shift of the longitudinal modes, which takes none above the highest.", "The sums over the modes don't count as values, since they need every mode to be real. With every imaginary mode, which is 2.7% of all, taken as a real one of the same size, the sums over the zone give a mean frequency of 374 cm⁻¹, a zero-point energy of 69.5 meV per atom, and at 298 K an entropy of 25.0 and a heat capacity of 18.6 J/(K·mol of atoms). The lowest gap in the spectrum runs from 208 to 227 cm⁻¹.", "The remaining notes are on the crystal's structure and ground state.", "The crystal lies 61 meV per atom above another structure of this formula, one from Alexandria in space group Cmcm."]}, "run_times": {"this_property": ["Our DFT code, r²SCAN+rVV10 single point, 19 runs (10 atoms, 96 k-points): 17 to 38 s each on 4 vCPUs (AMD EPYC), summing to 8.4 min.", "Our DFT code, r²SCAN+rVV10 single point, 63 runs (20 atoms, 48 k-points): 13 to 24 s each on 16 vCPUs (AMD EPYC), summing to 18 min.", "Our DFT code, r²SCAN DFPT permittivity and Born charges with their ground state (10 atoms, 54 k-points, further k-points of its own for the field's response): 13 s on 16 vCPUs (AMD EPYC).", "phonopy, phonon spectrum and thermal properties from given force constants (10 atoms): 2 s on 4 vCPUs (AMD EPYC).", "phonopy, phonon density of states from given force constants (10 atoms): 2 s on 4 vCPUs (AMD EPYC).", "phonopy, phonon dispersion from given force constants (10 atoms): 2 s on 4 vCPUs (AMD EPYC).", "Together these used 5.3 vCPU-hours."]}}